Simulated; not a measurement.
{"formula": "MgPd15Bi4", "space_group": "P4/mmm", "property": "electric field gradients and quadrupole couplings", "method": {"name": "r²SCAN", "program": "dft", "known_error": "In our tests on 74 crystals, 83 quadrupole couplings of various elements lay typically 10% from the measured ones, and within 25% four times in five, though small ones can be far off."}, "notes": ["Spin–orbit coupling is left out, which can move the gradients at and beside Bi. In our tests it moved some heavy elements' by next to nothing, and Bi's in Bi₂Se₃ by over half."], "caution": "Some of these results are doubtful; see the notes after them.", "values": {"sites": null}, "structure": {"cell": {"a": 4.081, "c": 20.201}, "sites": [["Mg", "1a", 0, 0, 0], ["Pd", "1c", 0.5, 0.5, 0], ["Pd", "2e", 0, 0.5, 0.5], ["Pd", "2h", 0.5, 0.5, 0.1992], ["Pd", "2h", 0.5, 0.5, 0.3992], ["Pd", "4i", 0, 0.5, 0.0938], ["Pd", "4i", 0, 0.5, 0.2972], ["Bi", "2g", 0, 0, 0.1896], ["Bi", "2g", 0, 0, 0.3971]], "relaxed_in": "r²SCAN", "starting_structure": "a calculated one from the Alexandria database"}, "ground_state": {"method": "r²SCAN", "program": "dft", "energy_above_hull_meV_per_atom": 10, "magnetic_order": "none"}, "notes_on_the_results": {"notes": ["The gradients are for atoms at rest. Vzz is the tensor's principal value of largest size, in 10²¹ V/m², and η its asymmetry. C_Q is the size of eQVzz/h, for ²⁰⁹Bi, which has spin 9/2 and Q = −422 mb (arXiv:2503.19488). A site's number counts its element's sites in the structure's order. None is given as a value, since a gradient at Bi didn't settle.", "At Bi1, Vzz = +4.61 along c and η = 0, so ²⁰⁹Bi has C_Q = 47.1 MHz and its highest NQR line at 7.84 MHz.", "The gradient at Bi2 didn't settle, since its Vzz of about +2.31 changes by 1.01 on a coarser mesh of k-points.", "By Löwdin's projections, Bi1's p orbital along the axis of Vzz holds 1.00 electrons, and the two across it 1.01 each on average. These counts move charge from anions to cations, so they compare only between sites with like neighbours, and to about 0.03 electron. In our tests an imbalance of under 0.2 electron followed the gradient poorly.", "Vzz at other sites: Mg +0.22, Pd1 −3.49, Pd2 −7.92, Pd3 −8.43, Pd4 −7.90, Pd5 −7.07, Pd6 −8.19.", "At another element's site that isn't called unsure, a coarser mesh of k-points may change the gradient by up to a quarter, or by 0.04 × 10²¹ V/m² where it is small."]}, "run_times": {"this_property": ["r²SCAN single point with electric field gradients, 2 runs (20 atoms, 800 eV cutoff): 66 s (288 k-points) and 99 s (576 k-points) on 16 vCPUs (Intel Xeon).", "r²SCAN single point (20 atoms, 676 k-points): 57 s on 16 vCPUs (Intel Xeon).", "Together these used 59 vCPU-minutes."]}}